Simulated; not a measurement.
{"formula": "SrV4O10", "space_group": "P-1", "property": "orbital make-up of the electronic states", "method": {"name": "r²SCAN+U (U = 1 eV on V), with Löwdin's projections of the states", "program": "our DFT code", "known_error": "In our tests on eleven compounds of Cr to Ni, VASP's U, which acts on other orbitals than our DFT code's, gave the d states 1 to 9 points more of the valence edge, in one made the lowest empty state another band's, and moved the d states' centre up by up to 0.4 eV and the anion's p down by up to 0.6 in the five where those were compared, while another choice of orbitals often changes a share by 10 to 60% of itself."}, "notes": ["Our DFT code projects the states on free atoms' orbitals, made orthogonal by Löwdin's method, and our own script averages over energy, so counts and shares are approximate.", "A shell's centre is the mean energy of the middle 80% of its filled states, over all its element's atoms, and its marks are the means around their 10% and 90% points. Its count includes its share of the bonds, so a formally empty shell has one too.", "What a shell has below the lowest energy that is counted, as in the 2s bands of N, O and F, is left out, so its count can be short.", "Energies are from the valence-band top, and states are counted down to −12 eV. A shell may have gaps between its marks, so its centre is a mean and needn't be a level. Weight in a distant band can pull a mark far out, and the centre too.", "The U lowers the filled states of the shell that it acts on and raises the empty ones, so these figures depend on its size.", "The shares of the highest filled and the lowest empty state are means over any states that are degenerate with them. Those within 0.3 eV can differ, since a flatter band nearby can outweigh that state.", "The rest of the states lies in shells that aren't named, such as most elements' outer s, or in no orbital, as between the atoms. Most metals' empty p shells aren't projected on, so their neighbours' counts and shares take in part of that weight.", "The empty d shell of Sr is projected on for the shares, and not for the counts.", "The d shell of Sr is wide enough to take in part of the neighbours' states, so its weight in the filled states can be too high.", "The remaining notes are on the crystal's structure and ground state.", "r²SCAN+U can choose the wrong magnetic order, or give one to a crystal that really has none.", "A U can give moments to a compound with one d electron that really has none, as it does the metal SrVO₃, and VO₂, whose ions really pair."], "caution": "The crystal's structure or ground state is in some doubt; see the notes after the results.", "structure": {"cell": {"a": 6.156, "b": 7.34, "c": 8.948, "alpha": 89.87, "beta": 87.73, "gamma": 72.61}, "sites": [["Sr", "2i", 0.1813, 0.2065, 0.0157], ["V", "2i", 0.1188, 0.9655, 0.661], ["V", "2i", 0.1334, 0.471, 0.6604], ["V", "2i", 0.4579, 0.3808, 0.3394], ["V", "2i", 0.4737, 0.8871, 0.336], ["O", "2i", 0.0751, 0.4939, 0.8424], ["O", "2i", 0.0836, 0.9643, 0.8448], ["O", "2i", 0.1563, 0.9655, 0.397], ["O", "2i", 0.1743, 0.4531, 0.4094], ["O", "2i", 0.198, 0.1935, 0.646], ["O", "2i", 0.2044, 0.7052, 0.6292], ["O", "2i", 0.4344, 0.3631, 0.1625], ["O", "2i", 0.4506, 0.9186, 0.1544], ["O", "2i", 0.4697, 0.8777, 0.6019], ["O", "2i", 0.4703, 0.3875, 0.6326]], "relaxed_in": "r²SCAN+U (U = 1 eV on V)", "starting_structure": "a calculated one from the Materials Project"}, "values": {"filled_shells": {"V 3d": {"electrons_per_atom": 2.9, "centre_eV": -4.4, "lower_mark_eV": -6.2, "upper_mark_eV": -0.8}, "O 2p": {"electrons_per_atom": 4.8, "centre_eV": -4.0, "lower_mark_eV": -6.1, "upper_mark_eV": -2.3}}, "shares_within_0.3_eV_of_the_valence_band_top_percent": {"V 3d": 79, "O 2p": 19, "the rest": 2}, "shares_within_0.3_eV_of_the_conduction_band_bottom_percent": {"V 3d": 75, "O 2p": 22, "Sr 4d": 1, "the rest": 3}, "shares_of_the_highest_filled_state_percent": {"V 3d": 78, "O 2p": 20, "the rest": 2}, "shares_of_the_lowest_empty_state_percent": {"V 3d": 75, "O 2p": 21, "the rest": 3}, "other_spins_edge_below_the_valence_band_top_eV": 1.89, "other_spins_edge_above_the_conduction_band_bottom_eV": 0.18, "top_and_bottom_have_opposite_spins": false}, "ground_state": {"method": "r²SCAN+U", "program": "our DFT code", "energy_above_hull_meV_per_atom": 0, "magnetic_order": "ferromagnetic", "kind_of_order_is_decided_in_this_method": false}, "notes_on_the_results": {"notes": ["The remaining notes are on the crystal's structure and ground state.", "The magnetic order is undecided, since the lowest states are too close to rank with confidence.", "The electrons with a U may settle in several states, and this is the lowest that a search found in this cell."]}, "run_times": {"this_property": ["Our DFT code, r²SCAN+U single point with density of states, 2 runs (30 atoms, 60 k-points, 560-point k-mesh for the density of states, spin-polarised): 3.4 to 3.8 min each on 16 vCPUs (AMD EPYC).", "Of these, the runs added for the analysis of the shells used 61 vCPU-minutes.", "Of these, the runs added for the analysis of the band edges used 54 vCPU-minutes."]}}